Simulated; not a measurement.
{"formula": "K2Li4SbP", "space_group": "Pmm2", "property": "refractive index and optical absorption", "method": {"name": "r²SCAN by independent particles, moved to HSE06's gap, without excitons, local fields, phonons or spin–orbit coupling", "program": "dft", "known_error": "In our tests on 54 crystals with direct gaps over 1.2 eV, it missed the refractive index measured below the gap by 3% on average, while Abbe numbers were about a quarter too high, and absorption near the edge was often only half the measured."}, "notes": ["If p, d or f levels of Sb form a band edge, spin–orbit coupling mixes them, which can brighten a weak or forbidden transition, though not one that parity forbids, and can shrink the spread between polarisations.", "The onsets share the error of HSE06's gap. In our tests on 150 semiconductors to which it gave 1 to 4 eV, HSE06 missed the measured gap by 0.3 eV on average, and was up to about 1 eV too narrow in ionic ones."], "caution": "Some of these results are doubtful; see the notes after them.", "structure": {"cell": {"a": 4.54, "b": 6.807, "c": 6.382}, "sites": [["K", "1a", 0, 0, 0], ["K", "1d", 0.5, 0.5, 0.2029], ["Li", "2g", 0, 0.1828, 0.4844], ["Li", "2h", 0.5, 0.2864, 0.6771], ["Sb", "1b", 0, 0.5, 0.7612], ["P", "1c", 0.5, 0, 0.4295]], "relaxed_in": "r²SCAN", "starting_structure": "a calculated one from the Open Quantum Materials Database"}, "values": {"refractive_index_at_long_wavelengths": 2.41, "electronic_permittivity": 5.82, "refractive_index_at_589_nm": 2.84, "refractive_index_at_589_nm_by_polarisation": {"along a": 2.66, "along b": 2.94, "along c": 2.9}, "birefringence_at_long_wavelengths": 0.057, "birefringence_at_589_nm": 0.281, "abbe_number": null, "onset_of_direct_absorption_at_1_per_μm_eV": 2.1, "onset_above_band_gap_eV": 0.76, "onset_of_direct_absorption_at_10_per_μm_eV": 2.69, "direct_absorption_at_589_nm_per_μm": 1.1, "efficiency_of_an_ideal_solar_cell_0.5_μm_thick_by_direct_absorption_percent": 17.7}, "ground_state": {"method": "r²SCAN", "program": "dft", "energy_above_hull_meV_per_atom": 47, "magnetic_order": "none"}, "notes_on_the_results": {"notes": ["Every transition is moved up by 0.15 eV, which makes the least direct gap 1.33 eV, as in HSE06. That is also its band gap.", "The transition across r²SCAN's least direct gap, at Γ, is weak: its Kane energy 2|p|²/m is 0.48 eV, as a mean over polarisations (1.5 along a, 0.00 along b and 0.00 along c). The first transition at that point whose mean Kane energy is 1 eV or more lies 0.75 eV higher.", "Direct absorption that is under 1 per μm, but can still matter in a thick piece, begins at the least direct gap of 1.33 eV.", "Some polarisation reaches 1 per μm at 1.50 eV, and at 2.41 eV all of them do, a spread of 0.91 eV. By axis, it is first reached at 1.50 eV along a, 2.07 eV along b and 2.41 eV along c. In between, the strongest absorption falls back to 0.98 per μm, at 1.97 eV.", "Up to 8 eV, the mean ε₂, smoothed by 0.1 eV, has peaks of 10 at 3.5 eV and 10 at 4.0 eV.", "Light of 589 nm lies above the direct gap, so the index there is the real part of a complex one, which we haven't tested and which can change fast with the wavelength. The mean index rises by 0.4689 from 656 to 486 nm, for an Abbe number of 3.9, which doesn't count, since the crystal absorbs at or near those wavelengths.", "Sunlight (AM1.5G) offers 35.2 mA/cm² above the band gap of 1.33 eV, of which a film 500 nm thick on a mirror, with no reflection at its front, absorbs 18.8. With only the radiative loss of a perfect absorber with that gap, a film's efficiency would be 17.7%.", "The remaining notes are on the crystal's structure and ground state.", "Without spin–orbit coupling, a narrow gap in r²SCAN of a compound of Sb, Te, Hg or Tl can be too wide as well as too narrow."]}, "run_times": {"this_property": ["HSE06 single point with band energies (8 atoms, 72 k-points, bands at 2 k-points): 16 s on 16 vCPUs (Intel Xeon).", "r²SCAN single point with independent-particle optics (8 atoms, 72 k-points, 62 bands, k·p interpolation between the k-points): 50 s on 4 vCPUs (Intel Xeon).", "r²SCAN single point with independent-particle optics (8 atoms, 72 k-points, 1 k-point for the optics, 13 empty bands): 20 s on 4 vCPUs (Intel Xeon).", "Together these used 8.9 vCPU-minutes."]}}